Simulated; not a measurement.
{"formula": "GeS2", "space_group": "P4_2/nmc", "property": "phonon spectrum", "method": {"name": "harmonic phonons by finite displacements in r²SCAN+rVV10", "program": "The DFT code for the forces and phonopy 4.13 for the interpolation, with our own scripts for the force constants and sums", "known_error": "In our tests of r²SCAN on insulators without moments, the highest optical frequency at Γ, without any longitudinal shift, was typically 1.3% from the measured one (91 crystals) and the entropy at 298 K 1.2% (62), with nine in ten within about 6 and 4%, but one soft polar mode was 30% too low."}, "notes": ["The force constants are from frozen waves at 12 distinct wavevectors, on a superlattice that is at least 13 Å across.", "The LO–TO splitting is from Born charges and ε∞ found by perturbation theory with r²SCAN.", "The optical frequencies at Γ are without the shift of the longitudinal modes.", "The sums over the modes are given whether or not the crystal survives to each temperature, and leave out anharmonicity and thermal expansion.", "An instability between the calculated wavevectors could be missed, as could a weak one to a uniform strain.", "The Debye temperature is that of a Debye spectrum with the same mean frequency, and can lie far from the usual one, which rests on the sound waves.", "The dispersion's lines are in the reciprocal axes of the conventional cell, and run from Γ up to the wave that doubles the primitive cell. A point with * is interpolated, which is least sure for the lowest branches, and can make a real mode imaginary. At ζ = 0 the longitudinal modes have their shift for that direction.", "The remaining notes are on the crystal's structure and ground state.", "A real form can lie above another if it is made at high pressure or temperature. DFT can also misrank two forms, as r²SCAN puts rutile above anatase, and hcp Co above bcc.", "The gap in r²SCAN+rVV10 is typically 20 to 30% too narrow, by our tests."], "caution": "The crystal's structure or ground state is in some doubt; see the notes after the results.", "structure": {"origin_choice": 2, "cell": {"a": 3.476, "c": 11.006}, "sites": [["Ge", "2a", 0.75, 0.25, 0.75], ["S", "4d", 0.25, 0.25, 0.1221]], "relaxed_in": "r²SCAN+rVV10", "starting_structure": "a calculated one from the Materials Project"}, "values": {"has_imaginary_modes": false, "highest_frequency_cm-1": 464, "optical_frequencies_at_gamma_cm-1": [41, 41, 57, 127, 127, 136, 136, 336, 336, 345, 345, 353, 356, 452, 463], "highest_longitudinal_frequency_at_gamma_cm-1": 464, "frequencies_at_zone_boundary_cm-1": {"Z": [22, 22, 35, 35, 40, 40, 127, 127, 136, 136, 336, 336, 345, 345, 354, 354, 463, 463], "R": [60, 60, 95, 95, 108, 108, 161, 161, 244, 244, 333, 333, 363, 363, 369, 369, 414, 414], "X": [60, 60, 95, 95, 108, 108, 161, 161, 244, 244, 333, 333, 363, 363, 369, 369, 414, 414], "M": [116, 116, 181, 181, 188, 188, 193, 193, 231, 231, 357, 357, 358, 358, 362, 362, 367, 367], "A": [116, 116, 181, 181, 190, 190, 190, 190, 231, 231, 358, 358, 358, 358, 362, 362, 367, 367]}, "dispersion_cm-1": {"(ζ, 0, 0)": {"ζ = 0": [0, 0, 0, 41, 41, 57, 127, 136, 136, 139, 336, 345, 345, 353, 356, 399, 452, 463], "ζ = 1/8*": [15, 23, 41, 53, 77, 85, 125, 133, 161, 163, 335, 344, 346, 351, 365, 401, 441, 451], "ζ = 1/4": [33, 44, 59, 60, 119, 125, 132, 133, 205, 205, 334, 340, 342, 343, 387, 402, 419, 427], "ζ = 3/8*": [51, 54, 78, 90, 112, 115, 153, 159, 234, 235, 332, 336, 346, 350, 385, 389, 411, 416], "ζ = 1/2": [60, 60, 95, 95, 108, 108, 161, 161, 244, 244, 333, 333, 363, 363, 369, 369, 414, 414]}, "(ζ, ζ, 0)": {"ζ = 0": [0, 0, 0, 41, 41, 57, 127, 136, 136, 139, 336, 345, 345, 353, 356, 399, 452, 463], "ζ = 1/8*": [30, 45, 77, 80, 83, 87, 147, 149, 161, 165, 342, 346, 347, 352, 369, 397, 430, 438], "ζ = 1/4": [69, 75, 131, 136, 138, 145, 172, 178, 200, 207, 333, 334, 354, 360, 387, 389, 394, 396], "ζ = 3/8*": [106, 108, 161, 167, 173, 183, 187, 191, 224, 228, 337, 339, 351, 357, 372, 375, 381, 385], "ζ = 1/2": [116, 116, 181, 181, 188, 188, 193, 193, 231, 231, 357, 357, 358, 358, 362, 362, 367, 367]}, "(0, 0, ζ)": {"ζ = 0": [0, 0, 0, 41, 41, 57, 127, 127, 136, 136, 336, 336, 345, 345, 353, 356, 463, 464], "ζ = 1/8*": [7, 7, 11, 41, 41, 56, 127, 127, 136, 136, 336, 336, 345, 345, 353, 356, 463, 464], "ζ = 1/4*": [14, 14, 22, 39, 39, 53, 127, 127, 136, 136, 336, 336, 345, 345, 353, 355, 463, 464], "ζ = 3/8*": [19, 19, 31, 37, 37, 47, 127, 127, 136, 136, 336, 336, 345, 345, 354, 355, 463, 463], "ζ = 1/2": [22, 22, 35, 35, 40, 40, 127, 127, 136, 136, 336, 336, 345, 345, 354, 354, 463, 463]}}, "density_of_states": {"bin_width_cm-1": 25, "percent_of_modes": [0, 3, 6, 7, 7, 8, 11, 6, 3, 5, 0, 0, 0, 15, 12, 11, 5, 1, 0]}, "mean_frequency_cm-1": 241, "mean_frequency_by_element_cm-1": {"Ge": 207, "S": 258}, "debye_temperature_of_the_mean_frequency_K": 462, "widest_gap_cm-1": 86, "branch_groups": [{"branches": 10, "range_cm-1": [0, 246], "kinetic_energy_percent": {"S": 60, "Ge": 40}}, {"branches": 8, "range_cm-1": [332, 464], "kinetic_energy_percent": {"S": 75, "Ge": 25}}], "zero_point_energy_meV_per_atom": 44.8, "vibrational_free_energy_meV_per_atom": {"50 K": 44, "100 K": 41, "200 K": 27, "298 K": 3, "600 K": -110, "1000 K": -318}, "vibrational_entropy_J_per_K_mol_atoms": {"50 K": 2.8, "100 K": 8.4, "200 K": 19.1, "298 K": 27.3, "600 K": 43.5, "1000 K": 55.9}, "isochoric_heat_capacity_J_per_K_mol_atoms": {"50 K": 5.1, "100 K": 11.5, "200 K": 19.0, "298 K": 21.8, "600 K": 24.1, "1000 K": 24.6}, "isochoric_specific_heat_at_298_K_J_per_g_K": 0.479, "mean_on_site_force_constant_N_per_m": {"Ge": 254, "S": 152}, "rms_displacement_along_one_axis_at_298_K_Å": {"Ge": 0.108, "S": 0.117}, "rms_displacement_along_one_axis_at_0_K_Å": {"Ge": 0.043, "S": 0.054}, "rms_displacement_by_axis_at_298_K_Å": {"Ge": {"c": 0.13, "perpendicular to c": 0.095}, "S": {"c": 0.126, "perpendicular to c": 0.111}}}, "measured": ["Measured on GeS2 (amorphous): Debye temperature 170 K (low-temperature limit).", "Measured on GeS2 (phase not stated): heat capacity 15.702 cal/(mol K) (298 K).", "Measured on GeS2 (orthorhombic, Fdd2): standard entropy 87.4 J/(mol K) (298 K).", "Measured on GeS2 (phase not stated): standard entropy 87.4 J/(mol K), or 29.1 J/(K·mol of atoms) (298 K)."], "ground_state": {"method": "r²SCAN+rVV10", "program": "dft", "energy_above_hull_meV_per_atom": 26, "magnetic_order": "none"}, "notes_on_the_results": {"notes": ["The zone's boundary is listed only where a wave doubles the cell. The softest mode there has 56% of its kinetic energy on Ge and 44% on S, and moves the atoms mostly perpendicular to c.", "The remaining notes are on the crystal's structure and ground state.", "The crystal lies 26 meV per atom above another structure of this formula, a measured one (COD 1528803) in space group I-42d, whose strongest bonds, judged by their lengths, form a three-dimensional network."]}, "run_times": {"this_property": ["r²SCAN+rVV10 single point, 5 runs (6 atoms, 256 k-points): 8 to 19 s each on 4 vCPUs (AMD EPYC), summing to 80 s.", "r²SCAN+rVV10 single point, 30 runs: from 11 s (12 atoms, 128 k-points) to 45 s (24 atoms, 64 k-points) on 16 vCPUs, summing to 9.4 min.", "r²SCAN DFPT permittivity and Born charges with their ground state (6 atoms, 128 k-points, 432-point k-mesh for the density and further k-points of its own for the field's response): 62 s on 4 vCPUs (AMD EPYC).", "phonopy, phonon spectrum and thermal properties from given force constants (6 atoms): 1 s on 4 vCPUs (AMD EPYC).", "phonopy, phonon density of states from given force constants (6 atoms): 1 s on 4 vCPUs (AMD EPYC).", "phonopy, phonon dispersion from given force constants (6 atoms): 1 s on 4 vCPUs (AMD EPYC).", "Together these used 2.7 vCPU-hours."]}}